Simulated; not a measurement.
{"fragment": "HCHO", "formula": "CH2O", "covered_by": "(MeCp)*, 3 in the cell, or 1.9 a nm²", "abbreviations": {"MeCp": "methylcyclopentadienyl, C6H7"}, "face": "Rh(111)", "about": "Part of a network of reactions for the thermal atomic layer deposition of Rh on itself. The slab was cut from the crystal at rev-vdW-DF2's lattice (a = 3.811 Å), and is 6.6 Å thick, with its lowest 50% of atoms held. In rev-vdW-DF2's tests of this slab with Cl, CO and an adatom, a finer k-mesh than the energies' moved an energy of adsorption by up to 0.01 eV (0.6%), a wider cell (where the site was the same) by 0.04 eV (2.1%), and more held layers by 0.06 eV (3.0%), where the percentages are of those energies' mean size. The clean slab has no moment in rev-vdW-DF2, but r²SCAN+rVV10 has a magnetic state that is 3 meV an atom lower, which isn't used.", "method": "Plane-wave PAW DFT in our DFT code. rev-vdW-DF2 made the structures and vibrations, from starts that learned potentials proposed, and r²SCAN+rVV10, optB88-vdW and RPBE are single points on those structures. optB88-vdW is close kin to rev-vdW-DF2, so their agreement shows little. RPBE has no dispersion, so it binds large fragments too weakly, to the slab and to each other. A star marks what is adsorbed. Energies are electronic, with no zero-point energy unless they say so. PET-MAD ran with D3 dispersion. The slab is Rh100, with its lowest 50 atoms held, in a cell of 1.57 nm² by 25 Å, with a dipole correction. Its k-mesh is 2×2 shifted for structures and 3×3 for energies, which are extrapolated from a Gaussian smearing of 0.2 eV. Each energy had a search for lower electronic states. rev-vdW-DF2's also tested for a magnet, and the other methods have spin only where it found one. In a bond or a structure the slab's atoms are marked (s) and the layer's (l), and z is from the slab's highest atom under the layer alone. Atoms count as bonded within 1.22 times the sum of their covalent radii plus 0.1 Å, and hollows of different stacking aren't told apart. Wavenumbers are with the slab held still, so by the reduced mass the stretch of a bond to one of its atoms is too low, by up to about half where that atom is much the lighter. The layer is held still too, so the stretch of a heavy atom's bond to one of its light atoms can be several times too low. The layer's copies are spectators, and whatever the equation names is added to them. Every structure has that same count, which stay whole on the slab but are arranged anew, and its energy is taken against the layer alone, as its own search arranged it, which needn't be the lowest way. What is added can squeeze the spectators into the rest of a small cell, which can cost more than on a wide face at this coverage. Only a metal atom that is added, bare or in a complex, may bond to spectators, and not if one of its ligands is their like. Any other bond to one counts as another species, and so as another step. Whether such a layer would form, or last at a process's temperature, isn't tested here.", "the_layer_alone_in_rev-vdW-DF2": {"copies_by_their_bonds": {"C to 1 Rh (×5)": 3}}, "known_errors": ["Against 9 binding energies of H, O and small molecules on Ru, Rh and Ir, derived from measurements, the mean absolute error was 0.33 eV (29% of the mean size) in rev-vdW-DF2, 0.49 (43%) in r²SCAN+rVV10, 0.33 (29%) in optB88-vdW and 0.29 (25%) in RPBE. In rev-vdW-DF2, all of them were too strong. RPBE's error is mostly that of NH₃ and two alkanes, which it binds too weakly or not at all. In rev-vdW-DF2, 7 differences between them of over 0.2 eV (0.61 on average) were 25% off, and 100% had the right sign. So rev-vdW-DF2 missed our pass mark (0.2 eV and 25%, with differences under 50% off and 85% right in sign). Trends between faces are barely tested. No measured case had a halogen, a precursor or a large ligand, or was on Mo or a compound.", "That check is of clean faces. Among spectators only two values were checked, water's binding among O on Ru and CO's barrier to burning among O on Rh (with 0.44 of a layer, against the measured 0.5), and the mean absolute error was 0.18 eV (20% of the mean size) in rev-vdW-DF2, 0.33 (37%) in r²SCAN+rVV10, 0.18 (21%) in optB88-vdW and 0.27 (30%) in RPBE. These are too few for a pass.", "A lower arrangement may exist. A fragment that is no step's reactant has seldom had such a start.", "Of 161 random states and tops on covered faces, a search twice as long from another seed found one lower by over 0.1 eV for 29 (18%), by 1.12 eV at most, and only a higher one for 25. It found one for 1 of the 2 that had none.", "In 14 random cases with no spin in the narrower cells, VASP's r²SCAN+rVV10 gave the saddles' heights over their two ends within 0.008 eV of this program's on average (1.0% of their mean size), and 0.04 eV at worst."], "search": "The learned potential PET-MAD relaxed 73 starts, and then 32 changes to the lowest. Some were set aside, as it broke up (3 starts). Another learned potential relaxed the lowest again. DFT relaxed 4 of the proposed structures.", "reaction": "HCHO(g) → HCHO*", "its_energy_eV": {"covered": {"rev-vdW-DF2": -1.09, "r²SCAN+rVV10": -1.32, "optB88-vdW": -1.11, "RPBE": -0.31, "range": "1.01 eV, 105% of their mean size (0.23 eV without RPBE)", "signs": "agree"}, "clean": {"rev-vdW-DF2": -1.13, "r²SCAN+rVV10": -1.4, "optB88-vdW": -1.11, "RPBE": -0.34}}, "rise_from_the_clean_face_eV": {"rev-vdW-DF2": 0.04, "r²SCAN+rVV10": 0.07, "optB88-vdW": 0.01, "RPBE": 0.03, "range": "0.06 eV, of values near zero (0.06 eV without RPBE)", "signs": "too near zero to tell"}, "in_rev-vdW-DF2": {"bonded": "C to 1 Rh; O to 2 Rh", "bonded_on_the_clean_face": "C to 1 Rh; O to 2 Rh", "bonds_to_the_slab_Å": {"C1–Rh(s)": [2.08], "O4–Rh(s)": [2.16, 2.16]}, "own_bonds_Å": {"C1–H2": 1.11, "C1–H3": 1.11, "C1–O4": 1.39}, "bader_charge_e": -0.51, "bader_charges_e": {"C1": 0.4, "H2": 0.01, "H3": 0.01, "O4": -0.94}, "work_function_eV": {"the_layer_alone": 3.85, "with_it": 3.86}, "wavenumbers_cm-1": "149 205 250 358 492 626 900 1083 1130 1392 2857 2929", "to_the_nearest_spectators_Å": ["H2–H(l) 2.52", "H3–H(l) 3.05", "O4–H(l) 3.40"], "structure_Å": "C1 0.00 0.00 1.78; H2 -0.92 0.32 2.31; H3 0.92 0.31 2.31; O4 -0.01 -1.37 1.54; Rh(s) 0.01 0.82 -0.12; Rh(s) -1.34 -1.53 -0.15; Rh(s) 1.32 -1.55 -0.15; H(l) -0.98 2.84 2.43; H(l) 3.92 0.89 2.34; H(l) -2.61 -3.40 2.41"}, "notes": ["Some of the clean face's values are from a cell of another width."], "run_times": ["a search for a fragment's layers with the learned potential PET-MAD (191 atoms): 3,828 s on 16 vCPUs (AMD EPYC).", "anneals by molecular dynamics, and relaxations with a learned potential, and not DFT (139 atoms): 109 s on one shared H100.", "relaxations with a learned potential, and not DFT, 2 runs (139 to 143 atoms): 2 s each on one shared H100.", "rev-vdW-DF2 relaxation of a slab in our DFT code, 8 runs (139 to 143 atoms): 261 to 433 s each on 16 vCPUs (AMD EPYC, Intel Xeon).", "a run of our DFT code that needed more memory (139 atoms): 1,418 s on 16 vCPUs (AMD EPYC).", "rev-vdW-DF2 single point on a slab in our DFT code, with a search for lower electronic states (139 atoms): 635 s on 32 vCPUs (AMD EPYC).", "a search for a fragment's poses with the learned potential PET-MAD (104 atoms): 152 s on 16 vCPUs (Intel Xeon).", "a search for a fragment's poses among spectators with the learned potential PET-MAD (143 atoms): 602 s on 16 vCPUs (AMD EPYC).", "rev-vdW-DF2 single point on a slab in our DFT code, with a search for lower electronic states, 4 runs (139 to 143 atoms): 92 to 1,276 s each on 16 vCPUs (AMD EPYC, Intel Xeon).", "r²SCAN+rVV10 single point on a slab in our DFT code, with a search for lower electronic states, 2 runs (139 to 143 atoms): 452 to 1,041 s each on 16 vCPUs (AMD EPYC, Intel Xeon).", "optB88-vdW single point on a slab in our DFT code, with a search for lower electronic states, 2 runs (139 to 143 atoms): 126 to 456 s each on 16 vCPUs (AMD EPYC, Intel Xeon).", "RPBE single point on a slab in our DFT code, with a search for lower electronic states, 2 runs (139 to 143 atoms): 100 to 117 s each on 16 vCPUs (AMD EPYC).", "rev-vdW-DF2 force constants of an adsorbate by finite differences in our DFT code (143 atoms): 858 s on 16 vCPUs (AMD EPYC)."]}